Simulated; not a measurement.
{"formula": "Ni2V2O7", "space_group": "P2_1/c", "property": "vacancy", "of": {"defect": "V vacancy", "site": ["V", "4e", 0.362, 0.7404, 0.0315], "charge": 0}, "method": {"name": "r²SCAN+U (U = 2.4 eV on Ni and 1 eV on V) supercell, relaxed in a fixed cell", "program": "dft", "known_error": ""}, "notes": ["It is in an antiferromagnetic supercell of 88 atoms that repeats every 10.4 Å.", "With a U, the energy of elemental V has a shift that is fitted to measured formation enthalpies.", "In the compound the chemical potential of V is at most its element's, and wherever it is lower, the vacancy costs less by as much.", "Only the neutral defect was calculated, though in a crystal with a gap a charged one may cost less.", "An element's sites are numbered in the order in which the structure lists them.", "The remaining notes are on the crystal's structure and ground state.", "In our tests on oxides of divalent Mn or Ni, the gap in r²SCAN with a U was mostly too narrow, by up to 1.8 eV.", "r²SCAN+U can choose the wrong magnetic order, or give one to a crystal that really has none."], "caution": "The crystal's structure or ground state is in some doubt; see the notes after the results.", "structure": {"cell": {"a": 6.533, "b": 8.295, "c": 9.361, "beta": 99.97}, "sites": [["Ni", "4e", 0.1463, 0.1215, 0.4633], ["Ni", "4e", 0.3035, 0.1127, 0.1792], ["V", "4e", 0.1942, 0.0191, 0.8128], ["V", "4e", 0.362, 0.7404, 0.0315], ["O", "4e", 0.0282, 0.0836, 0.2477], ["O", "4e", 0.1467, 0.6206, 0.9933], ["O", "4e", 0.1691, 0.1307, 0.9599], ["O", "4e", 0.2557, 0.1416, 0.6813], ["O", "4e", 0.3207, 0.6256, 0.6519], ["O", "4e", 0.3961, 0.6305, 0.3763], ["O", "4e", 0.4272, 0.1262, 0.3949]], "relaxed_in": "r²SCAN+U (U = 2.4 eV on Ni and 1 eV on V)", "starting_structure": "a measured one from the Crystallography Open Database"}, "values": {"formation_energy_with_its_atom_put_in_its_element_eV": 10.26, "element_as": "V's fitted energy", "change_of_net_moment_muB": 1.0}, "ground_state": {"method": "r²SCAN+U", "program": "dft", "energy_above_hull_meV_per_atom": 0, "magnetic_order": "antiferromagnetic", "kind_of_order_is_decided_in_this_method": false}, "notes_on_the_results": {"notes": ["Of the sites that DFT relaxed, the cheapest is V2.", "Relaxing moves the nearest atoms: 4 O by between 1.03 Å inwards and 0.28 Å outwards. That counts only the distance from the site, and the whole move is up to 1.73 Å. The distances that shorten by 0.4 Å or more, to under 3.6 Å, are 2 O–O from 2.71 to 1.36 Å, 1 O–V from 3.75 to 3.17 Å, 1 Ni–O from 3.45 to 2.91 Å, 1 Ni–O from 4.54 to 3.04 Å, 1 Ni–O from 4.36 to 3.26 Å, 1 O–O from 2.80 to 2.29 Å and 2 more, which may include new bonds.", "The crystal's gap in r²SCAN+U is 2.82 eV, and the vacancy leaves 1.0 empty states in it, about 1.6 eV above the valence band. Its filled levels lie up to about 0.2 eV above the valence band.", "If V's charge in the crystal is +5, as was assumed, its vacancy leaves five holes. A U can hold them on single atoms, so relaxations were started with them on chosen atoms, and with none chosen. In the lowest, no single atom with a U takes up much of them. Of the four starts, two ended in that state. The start on 2 Ni at 3.3 Å and 3 Ni at 3.4 Å ended with them on no single atom with a U, 0.05 eV higher. The start with none chosen ended with them on no single atom with a U, 0.05 eV higher. No start put a lone hole on a single anion. Other placements may be lower.", "A learned potential (PET-OMat) gave DFT its first guesses. It also pushed the atoms around this vacancy to look for other minima, and found six low ones, of which DFT took the lowest. That led DFT to the form that counts. Such a search can miss a still lower one. Five further starting structures for DFT, on one of the sites, had a new bond or two between the vacancy's anions, or one anion moved into the empty site. Those gave no clearly lower form. Also relaxed: V2 from a starting structure with an anion in the empty site, 0.42 eV higher (its largest move is O's 1.82 Å, its shortest new contact is O–O at 1.28 Å and its highest filled level lies about 0.5 eV above the valence band); V2 from a starting structure with bonded anions, 0.46 eV higher (its largest move is O's 1.47 Å, its shortest new contact is O–O at 1.23 Å and its highest filled level lies about 0.4 eV above the valence band); V1 from a pushed guess, 0.60 eV higher (its largest move is O's 1.83 Å, its shortest new contact is O–O at 1.33 Å and its highest filled level lies about 0.4 eV above the valence band); V1 from another pushed guess, 0.63 eV higher; V1 from another pushed guess, 0.69 eV higher; V2 from a starting structure with bonded anions, 1.79 eV higher; V2 from a starting structure with bonded anions, 2.21 eV higher.", "The remaining notes are on the crystal's structure and ground state.", "The magnetic order is undecided, since the lowest states are too close to rank with confidence."]}, "run_times": {"this_property": ["The learned potential PET-OMat, relaxations of a supercell with a vacancy (87 atoms, 2 defect positions): 3.5 min on 16 vCPUs (AMD EPYC).", "r²SCAN+U relaxation in a fixed cell, 30 runs (9 k-points, spin-polarised): from 1.8 min (88 atoms, 5 steps) to 11 min (87 atoms, 25 steps) on 16 vCPUs, summing to 2.4 h.", "r²SCAN+U single point, 2 runs (44 atoms, spin-polarised): 89 s (18 k-points) and 2.3 min (32 k-points) on 4 vCPUs (Intel Xeon 6975P-C).", "r²SCAN+U single point (87 atoms, 16 k-points, spin-polarised): 1.8 min on 16 vCPUs (AMD EPYC).", "Together these used 39 vCPU-hours.", "Its runs, timed or not, include those on the perfect crystal, but not any shared ones behind its element's energy."]}}